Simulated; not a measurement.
{"formula": "VFeNiPt", "space_group": "I-4m2", "property": "magnetocrystalline anisotropy and orbital moments", "method": {"name": "r²SCAN with spin–orbit coupling, in the projected form, by second variation, summed by tetrahedra", "program": "dft", "known_error": "On 20 ferromagnetic metals in our tests, given their measured structures and orders, it had the measured easy direction for 16 and the anisotropy constant within a factor of two for 10, but another order can reverse its sign. r²SCAN has no unique form for spins that can tilt. On 60 random magnets with small cells, in the DFT code but with smearing, older PAW data and coarser k-meshes, the spin–orbit part in its multicollinear form, which we trust less, differed from the projected form's by a median of 21%, and had the other sign for 6. In the projected form, second variation came within 10% of self-consistent runs for 56 of the 58 of those that had both."}, "notes": ["In the calculated order, spins are opposed in all of the Fe–V pairs at 2.63 Å and in none of the Fe–Fe pairs at 3.71 Å. The real crystal's pattern can be another.", "With so heavy an element, second variation can be a third off a self-consistent result.", "The anisotropy is for 0 K, and includes the dipolar energy. We haven't tested the orbital moments against measurements.", "The remaining notes are on the crystal's structure and ground state.", "r²SCAN puts the magnetic metals Cr, Fe and Co too low in energy beside many of their compounds, so one that has been made can seem unstable, most of all where that element is among its competing phases.", "r²SCAN can give a metal moments that are too large, or that the real one lacks, and can choose the wrong order."], "values": {"anisotropy_constant_MJ_per_m3": -4.39, "anisotropy_energy_meV_per_magnetic_atom": -0.7, "easy_plane_at_right_angles_to": "c", "direction_is_clear_of_the_k_point_error": true, "field_that_turns_it_out_of_the_plane_T": 33, "spin_magnetisation_T": 0.34, "orbital_moments_μB": {"spins along c": {"V": -0.002, "Fe": 0.063, "Ni": 0.016, "Pt": 0.068}, "spins along a": {"V": 0.005, "Fe": 0.063, "Ni": 0.011, "Pt": 0.069}}}, "structure": {"cell": {"a": 3.714, "c": 7.43}, "sites": [["V", "2a", 0, 0, 0], ["Fe", "2c", 0, 0.5, 0.25], ["Ni", "2b", 0, 0, 0.5], ["Pt", "2d", 0, 0.5, 0.75]], "relaxed_in": "r²SCAN", "starting_structure": "a calculated one from the Alexandria database"}, "ground_state": {"method": "r²SCAN", "program": "dft", "energy_above_hull_meV_per_atom": 70, "magnetic_order": "ferrimagnetic"}, "notes_on_the_results": {"notes": ["Spin–orbit coupling is added to the collinear state by second variation. In r²SCAN the spin moments within atomic spheres are V −1.63, Fe 2.87, Ni 0.44, Pt 0.18 μB. The magnetic atoms are taken to be those of V and Fe.", "The spins lie in the plane at right angles to c. Along c they cost 0.70 meV per magnetic atom more, so K = −4.39 MJ/m³, to within about 0.29 from the k-points and how they are summed.", "In meV per magnetic atom, the energy along a less that along c is made of −0.62 from spin–orbit coupling in second variation with smearing, −0.06 from removing the smearing and −0.02 from the dipolar fields between the atoms (without a sample's shape). Half the change in each element's spin–orbit energy is V +0.03, Fe +0.13, Ni +0.10, Pt −0.79. That splits what two elements cause together equally between them, and would add up to the first part if second order were exact.", "Orbital moments are means over a site's atoms, projected on orthogonalised (Löwdin) atomic orbitals, in second variation, and positive where parallel to the atom's spin.", "As a magnet it has no easy axis, and so no magnetic hardness.", "The dipolar part is summed over the spin density of the run without spin–orbit coupling. It leaves out each atom's field on itself, taking an atom to be all the points that lie nearest to it.", "In its projected form, r²SCAN sees the spin density only along the direction that is being tested, so a tilt of the spins away from that direction has no exchange field.", "The finest k-mesh has 23,328 points. The directions' energies are summed on it by tetrahedra, which have no smearing but converge more slowly with the k-mesh. The density, the spin and orbital moments and the elements' shares have a Gaussian smearing of 0.1 eV. The PAW data and the cutoff, of 627 eV, are the defaults of the DFT code."]}, "run_times": {"this_property": ["r²SCAN single point (4 atoms, 864 k-points, spin-polarised): 24 s on 4 vCPUs (Intel Xeon).", "NumPy and SciPy, dipolar sum over the spin density: 2 s on 4 vCPUs (Intel Xeon).", "r²SCAN single point with force-theorem magnetic anisotropy, continued from the converged state, 2 runs (4 atoms, 864 k-points, spin-polarised): 2.6 min (6,912-point k-mesh for the non-self-consistent bands) and 5.7 min (23,328-point k-mesh for the non-self-consistent bands) on 4 vCPUs (Intel Xeon).", "Together these used 35 vCPU-minutes."]}}